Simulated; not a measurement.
{"formula": "MgTiCo4", "space_group": "F-43m", "property": "optical response and colour of a metal", "method": {"name": "r²SCAN", "program": "dft", "known_error": "In our tests on 21 metals, its reflectance near 633 nm missed the measured one by 4 percentage points in the median, but by 19 to 28 in copper, TiN and AuAl₂, and in an earlier test by 38 in VN."}, "notes": ["The spectrum is that of independent particles, without local fields or spin–orbit coupling. The free electrons' damping isn't calculated, but taken as 0.1 eV. The transitions between bands are smeared by 0.1 eV, and their lifetimes, which would smooth peaks and dips, are left out.", "A reflectance is a flat surface's at normal incidence, and the colour is that of its mirror reflection in daylight. They and ε are means over polarisations. The film is free-standing and has that mean ε, and the sunlight is AM1.5G. The sphere is far smaller than the wavelength, and a value for a range is a mean over photon energy. The dip is the lowest clear local minimum from 390 to 750 nm, and its place is only rough.", "These are the figures of the magnetic order that is given, and can change much with that order. The plasma energy and colour can be far off if the moments are false.", "The lowest plasmon is taken as the first energy at which ε₁ rises through zero with an ε₂ under 2, or under 5 if that zero is sharp. The strongest peak of energy loss can lie far higher. Over 8 eV ε₁ often grazes zero, so the plasmon can be many eV wide, and another zero could have counted. Its energy hasn't been tested against measurement.", "The remaining notes are on the crystal's structure and ground state.", "r²SCAN puts the magnetic metals Cr, Fe and Co too low in energy beside many of their compounds, so one that has been made can seem unstable, most of all where that element is among its competing phases.", "r²SCAN can give a metal moments that are too large, or that the real one lacks, and can choose the wrong order."], "values": {"unscreened_plasma_energy_of_free_electrons_eV": 4.12, "lowest_plasmon_eV": 12.26, "interband_onset_eV": null, "reflectance_percent": {"450 nm": 60, "550 nm": 57, "633 nm": 61, "650 nm": 63}, "permittivity_at_633_nm": {"ε1": -6.5, "ε2": 22}, "dip_in_reflectance": {"wavelength_nm": 520, "reflectance_percent": 55}, "interband_ε2": {"0.5 eV": 81, "0.75 eV": 78, "1 eV": 43, "1.25 eV": 48, "1.5 eV": 32, "2 eV": 21, "3 eV": 18, "5 eV": 6.0}, "plasmonic_quality_−ε1/ε2_at_633_nm": 0.3, "colour_CIELAB": {"L*": 81, "a*": 4, "b*": -1, "C*": 4}, "sunlight_absorbed_by_an_opaque_piece_percent": 35, "daylight_through_a_10_nm_film_percent": 21, "absorption_of_a_small_sphere_in_water_um2_per_um3": {"400 to 700 nm": 13, "700 to 1350 nm": 3.8}, "mean_interband_ε2_from_800_to_2500_nm": 57}, "structure": {"cell": {"a": 6.738}, "sites": [["Mg", "4a", 0, 0, 0], ["Ti", "4c", 0.25, 0.25, 0.25], ["Co", "16e", 0.6246, 0.6246, 0.6246]], "relaxed_in": "r²SCAN", "starting_structure": "a calculated one from the Alexandria database"}, "ground_state": {"method": "r²SCAN", "program": "dft", "energy_above_hull_meV_per_atom": 26, "magnetic_order": "ferrimagnetic"}, "notes_on_the_results": {"notes": ["The mean ε₁ first rises through zero at 0.51 eV, but with an ε₂ of 95 that is too damped to count as a plasmon. The lowest zero that is sharp, or has little loss, is the plasmon at 12.26 eV.", "Up to 8 eV, the mean ε₂ of the transitions between bands has local peaks of 91 at 0.6 eV and 5.9 at 6.2 eV. It is already over 1 at 0.3 eV, the lowest energy that is looked at, so no onset is given. A clear window, in which it stays under 1 just above the plasmon, is looked for only where the plasmon lies under 5 eV.", "The absorption of a small sphere of it in water has no strong, clear peak between 0.5 and 5 eV, but rises to 90 μm² per μm³ by 5 eV. The sphere's plasmon needs ε₁ near −3.5 and a small ε₂."]}, "run_times": {"this_property": ["r²SCAN single point with independent-particle optics (6 atoms, 11×11×11 k-mesh, 98 bands, k·p interpolation between the k-points, spin-polarised): 94 s on 4 vCPUs (AMD EPYC)."]}}